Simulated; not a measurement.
{"formula": "Gd3(BO3)S3", "space_group": "P-1", "property": "a calculation that gave no result", "of": {"calculation": "magnetocrystalline anisotropy", "settings": {"functional": "r2SCAN", "self-consistent": true}}, "method": {"name": "magnetocrystalline anisotropy, for the crystal as relaxed in r²SCAN", "program": "dft"}, "notes": ["The remaining notes are on the crystal's structure and ground state.", "The gap in r²SCAN is typically 20 to 30% too narrow, by our tests.", "r²SCAN can choose the wrong magnetic order, or give one to a crystal that really has none."], "caution": "The crystal's structure or ground state is in some doubt; see the notes after the results.", "structure": {"cell": {"a": 3.983, "b": 7.609, "c": 11.186, "alpha": 91.25, "beta": 91.24, "gamma": 90.49}, "sites": [["Gd", "2i", 0.2262, 0.2379, 0.006], ["Gd", "2i", 0.2294, 0.6298, 0.6771], ["Gd", "2i", 0.2639, 0.1397, 0.6477], ["B", "2i", 0.3912, 0.5602, 0.1478], ["O", "2i", 0.2654, 0.6297, 0.0442], ["O", "2i", 0.2776, 0.4014, 0.1882], ["O", "2i", 0.3216, 0.3638, 0.802], ["S", "2i", 0.2367, 0.6264, 0.4176], ["S", "2i", 0.252, 0.9413, 0.8602], ["S", "2i", 0.2533, 0.1158, 0.395]], "relaxed_in": "r²SCAN", "starting_structure": "a measured one from the Crystallography Open Database"}, "ground_state": {"method": "r²SCAN", "program": "dft", "energy_above_hull_meV_per_atom": 0, "magnetic_order": "antiferromagnetic", "kind_of_order_is_decided_in_this_method": false}, "notes_on_the_results": {"notes": ["The anisotropy is not settled, since the spins' response to spin–orbit coupling comes out unstable. An unstable response may be the method's fault, or the calculated collinear order may be no minimum.", "The remaining notes are on the crystal's structure and ground state.", "The magnetic order is undecided, since the lowest states are too close to rank with confidence.", "The gap depends on the order: in r²SCAN and on the same k-points, another state, with a net moment of 7.0 μB per formula unit, has a gap that is 0.21 eV narrower."]}, "run_times": {"this_calculation": ["r²SCAN single point with force-theorem magnetic anisotropy, stopped by an error, 3 runs (20 atoms, 30 k-points, spin-polarised): 1.8 to 3.0 min each on 16 vCPUs (AMD EPYC), summing to 6.9 min."]}}